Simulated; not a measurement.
{"formula": "Tl3Ce2PuS6", "space_group": "C2/m", "property": "relaxed structure and formation energy", "method": {"name": "r²SCAN+rVV10", "program": "dft", "known_error": "On compounds of Pa to Cm in our tests, with or without rVV10, it missed over 50 measured formation enthalpies by 0.07 to 0.08 eV per atom and 147 volumes by 2.2% on average."}, "notes": ["A learned potential took the relaxation's first steps, and DFT finished it. No distortion of lower symmetry was looked for, except any that an order of spins or orbitals brings, so the crystal may be unstable against one.", "The hull is built from a list of measured and predicted phases of these elements, in the same method. Most of those were relaxed by a learned potential and then loosely by DFT, which in a few left the potential's cell as it was.", "In our tests the cohesive energies of Th to Cm missed by up to 1 eV per atom.", "Without spin–orbit coupling, which lowers free atoms of Tl, Pb, Bi and Po, the cohesive energy is too high.", "The density takes Pu's mass number as 244.", "A label such as Tl1 counts that element's sites, in the structure's order.", "Our list of phases has no other structure of this formula, so none was compared.", "r²SCAN leaves the 4f electron of trivalent Ce at the Fermi level, which can make an insulator a metal. A partly filled 4f shell has several states in r²SCAN, and a calculation can end in one that is up to 0.1 eV per atom above the lowest.", "A partly filled 5f shell has several states in r²SCAN, and a calculation can end in one that is up to 0.1 eV per atom above the lowest, with another gap and another ranking of the magnetic orders.", "The moments on plutonium are the spins alone, without the orbital moment, which opposes the spin and is usually as large or larger. The real moments on plutonium, and their order, may be quite different, or they may vanish. With five 5f electrons plutonium's real moment is about 1 μB at most, and with six it is zero, so a larger spin here doesn't mean a larger real moment.", "Plutonium has no stable isotope, so this crystal is radioactive.", "r²SCAN+rVV10 can choose the wrong magnetic order, or give one to a crystal that really has none.", "The moment on Ce is the spin alone, without the orbital moment, which opposes the spin and is usually larger."], "caution": "Some of these results are doubtful; see the notes after them.", "values": {"formation_energy_eV_per_atom": -1.624, "energy_above_hull_meV_per_atom": 0, "cohesive_energy_eV_per_atom": 4.78, "band_gap_eV": 0.33, "gap_is_direct": false, "least_direct_gap_eV": 0.35, "density_g_per_cm3": 6.64, "volume_Å3_per_atom": 27.72, "magnetic_order": "ferromagnetic", "kind_of_order_is_decided_in_this_method": false, "net_moment_μB_per_formula_unit": 7.0, "dimensions_of_bonding": 3, "is_polar": false, "nearest_neighbours_Å": {"Pu–S": 2.81, "Ce–S": 2.85, "Tl–S": 3.23}, "neighbours": {"Tl1": "6 S (4 at 3.24 and 2 at 3.27 Å) [TlS₆ octahedron, angles 79 to 101°]", "Tl2": "6 S (4 at 3.23 and 2 at 3.27 Å) [TlS₆ octahedron, angles 79 to 100°]", "Ce": "6 S (4 at 2.85 and 2 at 2.86 Å) [CeS₆ octahedron, angles 84 to 95°]", "Pu": "6 S at 2.81 Å [PuS₆ octahedron, angles 86 to 94°]", "S1": "1 Pu at 2.81 Å, 2 Ce at 2.86 Å and 3 Tl (2 at 3.23 and 1 at 3.27 Å)", "S2": "1 Pu at 2.81 Å, 2 Ce at 2.85 Å and 3 Tl (1 at 3.23, 1 at 3.24 and 1 at 3.27 Å)"}, "lowest_mixture_of_other_formulas": [{"formula": "TlCeS2", "space_group": "R-3m", "share_of_atoms": 0.667, "formation_energy_eV_per_atom": -1.677, "structure_is_by_analogy": true}, {"formula": "TlPuS2", "space_group": "R-3m", "share_of_atoms": 0.333, "formation_energy_eV_per_atom": -1.515, "structure_is_from": "Alexandria"}], "energy_above_that_mixture_meV_per_atom": -1}, "structure": {"cell": {"a": 7.205, "b": 12.527, "c": 7.758, "beta": 108.14}, "sites": [["Tl", "2a", 0, 0, 0], ["Tl", "4g", 0, 0.3331, 0], ["Ce", "4h", 0, 0.1667, 0.5], ["Pu", "2d", 0, 0.5, 0.5], ["S", "4i", 0.2409, 0, 0.706], ["S", "8j", 0.2318, 0.3358, 0.7042]], "relaxed_in": "r²SCAN+rVV10", "before_relaxation": {"source": "a calculated one from the Alexandria database", "space_group": "C2/m", "cell": {"a": 7.196, "b": 12.464, "c": 7.836, "beta": 107.82}, "sites": [["Tl", "2a", 0, 0, 0], ["Tl", "4g", 0, 0.3339, 0], ["Ce", "4h", 0, 0.1667, 0.5], ["Pu", "2d", 0, 0.5, 0.5], ["S", "4i", 0.2349, 0, 0.6986], ["S", "8j", 0.2319, 0.3343, 0.6987]]}}, "notes_on_the_results": {"notes": ["Through its 6 S, each Tl shares edges with 6 Tl, 4 Ce and 2 Pu, and corners with 4 Ce and 2 Pu. Through its 6 S, Ce shares edges with 6 Tl, 3 Ce and 3 Pu, and corners with 6 Tl. Through its 6 S, Pu shares edges with 6 Tl and 6 Ce, and corners with 6 Tl.", "The formation energy is relative to hcp Tl, fcc Ce, distorted δ-Pu (not its usual form, antiferromagnetic in r²SCAN+rVV10, unlike the real metal) and orthorhombic S₈.", "The magnetic order is undecided, since the states that were compared may fill their orbitals differently.", "The band gap is indirect, from the zone-boundary point k = (0, 0, 0.5) to a point near k = (0.31, 0, −0.43). Both edges of the gap belong to the majority spin. The least direct gap within one spin lies at a point near k = (0.29, 0, −0.43). r²SCAN puts the filled 5f levels of plutonium too high and the empty ones too low, so the real gap may be much wider than r²SCAN's. The calculation leaves out spin–orbit coupling, which may narrow or close its gap. In our tests on 202 insulators with thallium, it took 0.15 eV off the gap in the median, and up to 1.0. Here k is in the reciprocal axes of the conventional cell.", "Its bands and formation energy have no values with spin–orbit coupling, since the further runs for that didn't find the crystal's gap again, even without the coupling. In r²SCAN+rVV10 their gaps are 0.39 eV with it and 0.39 eV without it, on their own k-mesh."]}, "run_times": {"relaxation_and_ground_state": ["The learned potential PET-OMat, first guess at the structure, which DFT may not use (12 atoms): 9 s on 4 vCPUs (Intel Xeon).", "r²SCAN+rVV10 single point (12 atoms, 30 k-points, spin-polarised): 8.5 min on 4 vCPUs (Intel Xeon).", "r²SCAN+rVV10 single point, 17 runs (spin-polarised): from 38 s (12 atoms, 4×4×4 k-mesh, light settings) to 37 min (24 atoms, 60 k-points) on 16 vCPUs, summing to 1.7 h.", "r²SCAN+rVV10 relaxation, with its SCF unconverged, 6 runs (spin-polarised): from 91 s (12 atoms, 4×4×4 k-mesh) to 4.9 min (12 atoms, 144 k-points) on 16 vCPUs (AMD EPYC), summing to 17 min.", "r²SCAN+rVV10 relaxation, 3 runs (spin-polarised): from 5.5 min (24 atoms, 32 k-points, 5 steps) to 25 min (12 atoms, 4×4×4 k-mesh, 8 steps) on 16 vCPUs, summing to 46 min.", "r²SCAN+rVV10 relaxation, 11 runs (spin-polarised): from 4.7 min (12 atoms, 5×5×5 k-mesh, 2 steps) to 42 min (24 atoms, 32 k-points, 6 steps) on 32 vCPUs (Intel Xeon), summing to 3.3 h.", "r²SCAN+rVV10 single point with band energies, 5 runs (12 atoms, spin-polarised): from 1.7 min (36 k-points, bands at 21 k-points) to 4.2 min (5×5×5 k-mesh, bands at 112 k-points) on 16 vCPUs, summing to 12 min.", "r²SCAN+rVV10+SOC single point with band energies, 2 runs (12 atoms, 36 k-points): 16 min (with a search for the band edges over many further k-points) and 22 min (bands at 21 k-points) on 16 vCPUs (Intel Xeon).", "Together these used 163 vCPU-hours."]}}